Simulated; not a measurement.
{"formula": "Na2CaOsCl8", "space_group": "P2/m", "property": "relaxed structure and formation energy", "method": {"name": "r²SCAN+rVV10", "program": "dft"}, "notes": ["A learned potential took the relaxation's first steps, and DFT finished it. No distortion of lower symmetry was looked for, except any that an order of spins or orbitals brings, so the crystal may be unstable against one.", "The values with spin–orbit coupling rest on a further run, with no atom moved and the spins started along c. All the others leave it out.", "The hull is built from a list of measured and predicted phases of these elements, in the same method. Most of those were relaxed by a learned potential and then loosely by DFT, which in a few left the potential's cell as it was.", "In our tests the cohesive energies of 22 transition metals missed by 0.4 eV per atom on average, and a compound carries its elements' errors in proportion.", "A label such as Cl1 counts that element's sites, in the structure's order.", "The formation energy is relative to bcc Na, fcc Ca, hcp Os and Cl₂ molecules.", "Our list of phases has no other structure of this formula, so none was compared.", "Its gap is called direct or indirect in the zone of the magnetic cell, which is twice as large as the crystal's primitive cell and folds its bands.", "Without a U, the gap in r²SCAN+rVV10 of a compound with moments on an open d shell can be several times too narrow.", "With spin–orbit coupling a gap in r²SCAN+rVV10 is usually too narrow, so it needn't be nearer the real one than the gap without.", "The magnetic orders were compared without spin–orbit coupling, which is strong on Os, and can change which is lowest.", "r²SCAN+rVV10 can choose the wrong magnetic order, or give one to a crystal that really has none."], "caution": "Some of these results are doubtful; see the notes after them.", "values": {"formation_energy_eV_per_atom": -1.648, "energy_above_hull_meV_per_atom": 62, "cohesive_energy_eV_per_atom": 3.61, "band_gap_eV": 0.72, "gap_is_direct": true, "least_direct_gap_eV": 0.72, "density_g_per_cm3": 3.11, "volume_Å3_per_atom": 24.93, "magnetic_order": "antiferromagnetic", "kind_of_order_is_decided_in_this_method": true, "net_moment_μB_per_formula_unit": 0.0, "formation_energy_with_spin_orbit_eV_per_atom": -1.65, "band_gap_with_spin_orbit_eV": 0.55, "dimensions_of_bonding": 3, "is_polar": false, "nearest_neighbours_Å": {"Os–Cl": 2.31, "Ca–Cl": 2.6, "Na–Cl": 2.64}, "neighbours": {"Na": "6 Cl (2 at 2.64, 2 at 2.81 and 2 at 2.87 Å) [NaCl₆ octahedron, angles 83 to 95°]", "Ca": "6 Cl (2 at 2.60 and 4 at 2.82 Å) [CaCl₆ octahedron, angles 72 to 108°]", "Os": "6 Cl (2 at 2.31 and 4 at 2.36 Å) [OsCl₆ octahedron]", "Cl1": "1 Ca at 2.60 Å and 2 Na at 2.64 Å", "Cl2": "1 Os at 2.31 Å and 2 Na at 2.87 Å", "Cl3": "1 Os at 2.36 Å, 1 Na at 2.81 Å and 1 Ca at 2.82 Å"}, "shortest_distances_of_other_pairs_Å": {"Na–Na": 3.94, "Ca–Os": 3.96}, "lowest_mixture_of_other_formulas": [{"formula": "Na2OsCl6", "space_group": "P2_1/c", "share_of_atoms": 0.75, "formation_energy_eV_per_atom": -1.344, "structure_is_from": "Alexandria"}, {"formula": "CaCl2", "space_group": "Pbca", "share_of_atoms": 0.25, "formation_energy_eV_per_atom": -2.808, "structure_is_by_analogy": true}], "energy_above_that_mixture_meV_per_atom": 62}, "structure": {"cell": {"a": 6.023, "b": 7.914, "c": 6.277, "beta": 90.96}, "sites": [["Na", "2i", 0, 0.2489, 0], ["Ca", "1g", 0.5, 0, 0.5], ["Os", "1h", 0.5, 0.5, 0.5], ["Cl", "2m", 0.2359, 0, 0.1672], ["Cl", "2n", 0.2836, 0.5, 0.1927], ["Cl", "4o", 0.2729, 0.2879, 0.6451]], "relaxed_in": "r²SCAN+rVV10", "before_relaxation": {"source": "a calculated one from the Alexandria database", "space_group": "P2/m", "cell": {"a": 6.261, "b": 8.071, "c": 6.442, "beta": 92.06}, "sites": [["Na", "2i", 0, 0.2452, 0], ["Ca", "1g", 0.5, 0, 0.5], ["Os", "1h", 0.5, 0.5, 0.5], ["Cl", "2m", 0.2295, 0, 0.1774], ["Cl", "2n", 0.2754, 0.5, 0.2046], ["Cl", "4o", 0.2897, 0.2894, 0.6487]]}}, "notes_on_the_results": {"notes": ["Through its 6 Cl, Na shares edges with 2 Na, and corners with 4 Ca and 4 Os. Through its 6 Cl, Ca shares edges with 2 Os, and corners with 8 Na. Through its 6 Cl, Os shares edges with 2 Ca, and corners with 8 Na.", "The CaCl₂ in the mixture lies 10 meV per atom below a measured form, which is in space group Pnnm (COD 1011280).", "By the formula's charges, its Os has four 5d electrons, and in an octahedron spin–orbit coupling usually leaves such an ion with no moment (J = 0). So the real crystal may well have no moments on Os, and no order of them. In our tests K₂OsBr₆ and Ba₂YIrO₆ kept their moments even with the coupling, though both are really non-magnetic (Warzanowski et al., doi:10.1103/PhysRevB.108.125120, 2023; and Hammerath et al., arXiv:1707.06027, 2017)."], "on_the_method": {"known_error": "On compounds with a large volume per atom in our tests, it missed measured formation enthalpies by 0.06 eV per atom and volumes by 1.7% on average. Its competing phases and elements may have used any of our builds. Put on one zero, their energies agreed within 0.13 meV per atom in nine of ten, but about one magnetic run in fifty ended in another state."}}, "run_times": {"relaxation_and_ground_state": ["The learned potential PET-MAD, first guess at the structure, which DFT may not use (12 atoms): 12 s on 4 vCPUs (AMD EPYC).", "r²SCAN+rVV10 single point, 7 runs (12 atoms): from 13 s (36 k-points, light settings) to 24 s (48 k-points, spin-polarised, light settings) on 4 vCPUs (Intel Xeon), summing to 2.4 min.", "r²SCAN+rVV10 single point, 12 runs (spin-polarised): from 5 s (24 atoms, 24 k-points, light settings) to 21 s (12 atoms, 192 k-points) on 16 vCPUs, summing to 2.3 min.", "r²SCAN+rVV10 relaxation (12 atoms, 72 k-points, spin-polarised, 6 steps): 29 s on 16 vCPUs (Intel Xeon).", "r²SCAN+rVV10 single point with band energies, 3 runs (24 atoms, spin-polarised): from 89 s (72 k-points, bands at 92 k-points) to 2.1 min (72 k-points, bands at 40 k-points) on 16 vCPUs (Intel Xeon), summing to 5.2 min.", "r²SCAN+rVV10+SOC single point with band energies, 2 runs (24 atoms, 3×3×3 k-mesh): 57 s (bands at 11 k-points) and 80 s (with a search for the band edges over many further k-points) on 16 vCPUs (Intel Xeon).", "Together these used 2.9 vCPU-hours."]}}